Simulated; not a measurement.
{"formula": "EuBr2", "space_group": "P4/n", "property": "phonon spectrum", "method": {"name": "harmonic phonons by finite displacements in r²SCAN+rVV10", "program": "The DFT code for the forces and phonopy 4.13 for the interpolation, with our own scripts for the force constants and sums", "known_error": "In our tests of r²SCAN on magnetic insulators, mostly with a U, the highest optical frequency at Γ, without any longitudinal shift, was typically 1% from the measured one and at worst 35% (17 crystals), and the entropy, which lacks the spins' part, up to 22% too low (4)."}, "notes": ["The force constants are from frozen waves at 6 distinct wavevectors, on a superlattice that is at least 13 Å across.", "The LO–TO splitting is from Born charges and ε∞ found by perturbation theory with PBEsol+U, on the crystal as relaxed in PBEsol+U, with a U of 8.8 eV on Eu, so the longitudinal modes and the highest frequency are less sure than the rest.", "The optical frequencies at Γ are without the shift of the longitudinal modes.", "The sums over the modes are given whether or not the crystal survives to each temperature, and leave out anharmonicity, thermal expansion and the spins' part.", "An instability between the calculated wavevectors could be missed, as could a weak one to a uniform strain.", "The Debye temperature is that of a Debye spectrum with the same mean frequency, and can lie far from the usual one, which rests on the sound waves.", "The dispersion's lines are in the reciprocal axes of the conventional cell, and run from Γ up to the wave that doubles the primitive cell. A point with * is interpolated, which is least sure for the lowest branches, and can make a real mode imaginary. At ζ = 0 the longitudinal modes have their shift for that direction.", "The remaining notes are on the crystal's structure and ground state.", "r²SCAN can make the volume of a compound of divalent Eu 5% too small.", "Going by its formulas, the lowest mixture of competing phases holds more trivalent Eu than the crystal does. r²SCAN binds that ion too weakly, and so puts the crystal too low against that mixture, by up to about 40 meV per atom.", "r²SCAN puts europium's filled 4f states too high, so the real gap may be much wider than r²SCAN's.", "r²SCAN+rVV10 can choose the wrong magnetic order, or give one to a crystal that really has none."], "structure": {"origin_choice": 2, "cell": {"a": 11.449, "c": 6.991}, "sites": [["Eu", "2c", 0.25, 0.25, 0.1365], ["Eu", "8g", 0.0896, 0.5993, 0.2494], ["Br", "2a", 0.25, 0.75, 0], ["Br", "2b", 0.25, 0.75, 0.5], ["Br", "8g", 0.0392, 0.3415, 0.3723], ["Br", "8g", 0.0417, 0.1618, 0.8896]], "relaxed_in": "r²SCAN+rVV10", "starting_structure": "a calculated one from the Materials Project"}, "values": {"has_imaginary_modes": false, "highest_frequency_cm-1": 164, "optical_frequencies_at_gamma_cm-1": [38, 40, 41, 41, 41, 42, 42, 45, 50, 50, 53, 53, 53, 55, 57, 59, 59, 59, 60, 63, 63, 64, 69, 69, 71, 71, 71, 75, 80, 83, 83, 86, 86, 86, 89, 89, 89, 90, 91, 91, 93, 95, 95, 95, 98, 99, 100, 100, 100, 103, 103, 103, 106, 106, 107, 107, 109, 109, 111, 114, 114, 115, 120, 120, 120, 120, 122, 122, 123, 126, 127, 127, 128, 130, 138, 138, 139, 140, 140, 142, 143, 143, 145, 151, 151, 162, 162], "highest_longitudinal_frequency_at_gamma_cm-1": 163, "frequencies_at_zone_boundary_cm-1": {"X": [22, 22, 24, 24, 36, 36, 43, 43, 45, 45, 47, 47, 49, 49, 50, 50, 56, 56, 59, 59, 62, 62, 63, 63, 68, 68, 70, 70, 73, 73, 75, 75, 81, 81, 82, 82, 88, 88, 90, 90, 91, 91, 94, 94, 96, 96, 98, 98, 99, 99, 101, 101, 103, 103, 105, 105, 106, 106, 109, 109, 112, 112, 116, 116, 118, 118, 120, 120, 124, 124, 124, 124, 127, 127, 130, 130, 135, 135, 139, 139, 142, 142, 142, 142, 147, 147, 154, 154, 162, 162], "M": [30, 30, 32, 32, 33, 33, 35, 35, 40, 40, 46, 46, 52, 52, 57, 57, 60, 60, 60, 60, 62, 62, 64, 64, 65, 65, 68, 68, 69, 69, 72, 72, 79, 79, 83, 83, 87, 87, 89, 89, 90, 90, 91, 91, 98, 98, 99, 99, 100, 100, 101, 101, 104, 104, 105, 105, 107, 107, 107, 107, 112, 112, 117, 117, 120, 120, 121, 121, 122, 122, 124, 124, 127, 127, 133, 133, 135, 135, 138, 138, 141, 141, 144, 144, 147, 147, 149, 149, 164, 164], "Z": [30, 30, 33, 38, 38, 42, 42, 42, 42, 43, 43, 48, 49, 51, 52, 52, 57, 59, 59, 59, 60, 61, 62, 63, 68, 68, 70, 70, 73, 75, 77, 78, 78, 81, 81, 83, 86, 87, 87, 88, 92, 92, 93, 96, 96, 96, 99, 100, 101, 102, 102, 103, 103, 105, 105, 106, 108, 108, 111, 111, 113, 113, 113, 118, 118, 122, 123, 125, 125, 125, 125, 126, 127, 128, 136, 136, 137, 139, 139, 139, 139, 140, 140, 140, 143, 143, 143, 143, 148, 150], "R": [33, 33, 35, 35, 39, 39, 42, 42, 44, 44, 47, 47, 50, 50, 53, 53, 57, 57, 58, 58, 63, 63, 64, 64, 67, 67, 68, 68, 74, 74, 76, 76, 80, 80, 82, 82, 84, 84, 88, 88, 90, 90, 93, 93, 96, 96, 97, 97, 101, 101, 102, 102, 106, 106, 107, 107, 111, 111, 114, 114, 115, 115, 118, 118, 121, 121, 122, 122, 124, 124, 128, 128, 130, 130, 131, 131, 134, 134, 140, 140, 141, 141, 141, 141, 142, 142, 145, 145, 148, 148], "A": [36, 36, 36, 36, 37, 37, 43, 43, 45, 45, 49, 49, 49, 49, 52, 52, 55, 55, 56, 56, 63, 63, 65, 65, 67, 67, 68, 68, 72, 72, 78, 78, 79, 79, 80, 80, 83, 83, 88, 88, 90, 90, 94, 94, 94, 94, 99, 99, 100, 100, 103, 103, 106, 106, 107, 107, 111, 111, 114, 114, 114, 114, 117, 117, 119, 119, 125, 125, 126, 126, 128, 128, 129, 129, 134, 134, 136, 136, 138, 138, 140, 140, 141, 141, 142, 142, 143, 143, 148, 148]}, "dispersion_cm-1": {"(ζ, 0, 0)": {"ζ = 0": [0, 0, 0, 38, 40, 41, 41, 41, 42, 42, 45, 50, 50, 53, 53, 55, 56, 57, 59, 59, 59, 60, 63, 65, 66, 69, 69, 71, 71, 71, 75, 80, 83, 83, 86, 86, 86, 89, 89, 90, 90, 91, 91, 93, 95, 95, 95, 98, 99, 100, 100, 103, 103, 103, 104, 106, 107, 107, 109, 109, 109, 111, 114, 115, 117, 120, 120, 120, 120, 122, 123, 126, 127, 127, 127, 130, 138, 138, 138, 139, 140, 142, 143, 143, 145, 151, 151, 157, 162, 162], "ζ = 1/4*": [12, 12, 23, 33, 34, 38, 40, 42, 43, 45, 46, 49, 50, 51, 53, 55, 56, 57, 59, 59, 60, 63, 64, 64, 68, 68, 69, 70, 71, 72, 75, 78, 79, 82, 84, 85, 87, 89, 89, 89, 91, 91, 92, 94, 95, 96, 96, 97, 99, 100, 100, 101, 102, 103, 105, 106, 107, 108, 109, 110, 110, 113, 114, 116, 116, 119, 119, 121, 122, 123, 123, 126, 126, 127, 129, 130, 136, 137, 138, 140, 141, 142, 142, 144, 144, 150, 152, 156, 162, 162], "ζ = 1/2": [22, 22, 24, 24, 36, 36, 43, 43, 45, 45, 47, 47, 49, 49, 50, 50, 56, 56, 59, 59, 62, 62, 63, 63, 68, 68, 70, 70, 73, 73, 75, 75, 81, 81, 82, 82, 88, 88, 90, 90, 91, 91, 94, 94, 96, 96, 98, 98, 99, 99, 101, 101, 103, 103, 105, 105, 106, 106, 109, 109, 112, 112, 116, 116, 118, 118, 120, 120, 124, 124, 124, 124, 127, 127, 130, 130, 135, 135, 139, 139, 142, 142, 142, 142, 147, 147, 154, 154, 162, 162]}, "(ζ, ζ, 0)": {"ζ = 0": [0, 0, 0, 38, 40, 41, 41, 41, 42, 42, 45, 50, 50, 53, 53, 55, 56, 57, 59, 59, 59, 60, 63, 65, 66, 69, 69, 71, 71, 71, 75, 80, 83, 83, 86, 86, 86, 89, 89, 90, 90, 91, 91, 93, 95, 95, 95, 98, 99, 100, 100, 103, 103, 103, 104, 106, 107, 107, 109, 109, 109, 111, 114, 115, 117, 120, 120, 120, 120, 122, 123, 126, 127, 127, 127, 130, 138, 138, 138, 139, 140, 142, 143, 143, 145, 151, 151, 157, 162, 162], "ζ = 1/4*": [16, 18, 31, 31, 34, 35, 38, 41, 43, 45, 46, 46, 48, 52, 53, 54, 55, 56, 60, 61, 61, 65, 65, 66, 67, 67, 69, 70, 71, 72, 74, 76, 76, 80, 85, 86, 87, 87, 89, 89, 90, 91, 94, 94, 96, 96, 97, 98, 99, 100, 100, 102, 102, 103, 103, 106, 106, 109, 109, 110, 112, 112, 116, 117, 118, 119, 119, 120, 122, 123, 124, 124, 127, 129, 130, 130, 136, 136, 137, 140, 141, 142, 142, 144, 144, 150, 150, 154, 163, 163], "ζ = 1/2": [30, 30, 32, 32, 33, 33, 35, 35, 40, 40, 46, 46, 52, 52, 57, 57, 60, 60, 60, 60, 62, 62, 64, 64, 65, 65, 68, 68, 69, 69, 72, 72, 79, 79, 83, 83, 87, 87, 89, 89, 90, 90, 91, 91, 98, 98, 99, 99, 100, 100, 101, 101, 104, 104, 105, 105, 107, 107, 107, 107, 112, 112, 117, 117, 120, 120, 121, 121, 122, 122, 124, 124, 127, 127, 133, 133, 135, 135, 138, 138, 141, 141, 144, 144, 147, 147, 149, 149, 164, 164]}, "(0, 0, ζ)": {"ζ = 0": [0, 0, 0, 38, 40, 41, 41, 41, 42, 42, 46, 50, 50, 53, 53, 53, 57, 57, 59, 59, 59, 60, 63, 63, 65, 69, 69, 71, 71, 73, 75, 80, 83, 83, 86, 86, 86, 89, 89, 90, 90, 91, 91, 93, 95, 95, 95, 98, 100, 100, 100, 103, 103, 103, 104, 106, 106, 107, 109, 109, 111, 113, 114, 114, 115, 120, 120, 120, 122, 122, 123, 125, 126, 127, 127, 130, 135, 138, 138, 139, 140, 140, 143, 143, 145, 151, 151, 159, 162, 163], "ζ = 1/4*": [18, 18, 29, 40, 40, 40, 40, 41, 42, 42, 48, 48, 51, 51, 51, 51, 55, 55, 60, 61, 62, 62, 64, 66, 66, 68, 69, 69, 71, 75, 77, 79, 79, 82, 82, 83, 86, 88, 89, 89, 92, 93, 93, 93, 94, 97, 99, 99, 101, 101, 102, 102, 102, 104, 104, 104, 108, 108, 110, 112, 112, 112, 114, 118, 119, 119, 119, 120, 123, 123, 123, 126, 126, 126, 127, 132, 136, 138, 138, 138, 140, 140, 143, 143, 143, 148, 148, 155, 156, 158], "ζ = 1/2": [30, 30, 33, 38, 38, 42, 42, 42, 42, 43, 43, 48, 49, 51, 52, 52, 57, 59, 59, 59, 60, 61, 62, 63, 68, 68, 70, 70, 73, 75, 77, 78, 78, 81, 81, 83, 86, 87, 87, 88, 92, 92, 93, 96, 96, 96, 99, 100, 101, 102, 102, 103, 103, 105, 105, 106, 108, 108, 111, 111, 113, 113, 113, 118, 118, 122, 123, 125, 125, 125, 125, 126, 127, 128, 136, 136, 137, 139, 139, 139, 139, 140, 140, 140, 143, 143, 143, 143, 148, 150]}}, "density_of_states": {"bin_width_cm-1": 10, "percent_of_modes": [0, 0, 2, 5, 7, 8, 9, 6, 8, 10, 10, 9, 9, 7, 8, 2, 1]}, "mean_frequency_cm-1": 93, "mean_frequency_by_element_cm-1": {"Eu": 78, "Br": 100}, "debye_temperature_of_the_mean_frequency_K": 178, "widest_gap_cm-1": 0, "zero_point_energy_meV_per_atom": 17.3, "vibrational_free_energy_meV_per_atom": {"50 K": 16, "100 K": 7, "200 K": -24, "298 K": -68, "600 K": -246, "1000 K": -542}, "vibrational_entropy_J_per_K_mol_atoms": {"50 K": 9.2, "100 K": 21.8, "200 K": 37.7, "298 K": 47.3, "600 K": 64.6, "1000 K": 77.3}, "isochoric_heat_capacity_J_per_K_mol_atoms": {"50 K": 14.3, "100 K": 21.2, "200 K": 23.9, "298 K": 24.5, "600 K": 24.8, "1000 K": 24.9}, "isochoric_specific_heat_at_298_K_J_per_g_K": 0.235, "mean_on_site_force_constant_N_per_m": {"Eu": 65, "Br": 53}, "rms_displacement_along_one_axis_at_298_K_Å": {"Eu": 0.124, "Br": 0.13}, "rms_displacement_along_one_axis_at_0_K_Å": {"Eu": 0.042, "Br": 0.05}, "rms_displacement_by_axis_at_298_K_Å": {"Eu": {"c": 0.126, "perpendicular to c": 0.123}, "Br": {"c": 0.134, "perpendicular to c": 0.128}}}, "measured": ["Measured: heat capacity 82.4 J/(mol K) (tetragonal, 298.15 K).", "Measured: standard entropy 56 J/(K·mol of atoms) (tetragonal).", "Measured: standard entropy 168 J/(mol K) (tetragonal)."], "ground_state": {"method": "r²SCAN+rVV10", "program": "dft", "energy_above_hull_meV_per_atom": 0, "magnetic_order": "ferromagnetic"}, "notes_on_the_results": {"notes": ["The zone's boundary is listed only where a wave doubles the cell. The softest mode there has 50% of its kinetic energy on Eu and 50% on Br, and moves the atoms mostly along c.", "The spectrum has no gap wider than 6 cm⁻¹.", "The forces are those of its calculated ferromagnetic order at 0 K."]}, "run_times": {"this_property": ["r²SCAN+rVV10 single point, 107 runs (spin-polarised): from 41 s (30 atoms, 32 k-points) to 4.1 min (60 atoms, 16 k-points) on 16 vCPUs (AMD EPYC), summing to 4.7 h.", "PBEsol+U single point (30 atoms, 12 k-points, spin-polarised): 48 s on 4 vCPUs (AMD EPYC).", "PBEsol+U single point (30 atoms, 54 k-points, spin-polarised): 24 s on 16 vCPUs (AMD EPYC).", "PBEsol+U relaxation (30 atoms, 12 k-points, spin-polarised, 5 steps): 26 s on 16 vCPUs (AMD EPYC).", "PBEsol+U single point with band energies, 2 runs (30 atoms, 54 k-points, spin-polarised): 37 s (bands at 10 k-points) and 65 s (bands at 34 k-points) on 16 vCPUs (AMD EPYC).", "PBEsol+U DFPT permittivity and Born charges with their ground state (30 atoms, 12 k-points, further k-points of its own for the field's response, spin-polarised): 1.9 min on 16 vCPUs (AMD EPYC).", "phonopy, phonon spectrum and thermal properties from given force constants (30 atoms): 4 s on 4 vCPUs (AMD EPYC).", "phonopy, phonon density of states from given force constants (30 atoms): 2 s on 4 vCPUs (AMD EPYC).", "phonopy, phonon dispersion from given force constants (30 atoms): 2 s on 4 vCPUs (AMD EPYC).", "Together these used 76 vCPU-hours."]}}